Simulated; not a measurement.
{"formula": "K2Mn(SeO4)2·2H2O", "space_group": "P-1", "property": "magnetic ordering temperature, exchange couplings and magnons", "method": {"name": "r²SCAN+U (U = 1.7 eV on Mn) fit to collinear orders' energies, with a classical Monte Carlo", "program": "The DFT code and UppASD 6.0.2", "known_error": "On oxides and fluorides with a U it was mostly too low, and came within a quarter of the measured ordering temperature for 7 of 9 in our first test but only 1 of 11 in a second, where it gave 0.1 to 2 times the measured one, and it was far too high for a ferromagnetic iodide."}, "notes": ["These values belong to the calculated collinear order, which may well not be the real one, and another order would have others.", "The couplings are from the energies of collinear orders, with the relaxed crystal held. 14 runs were made, in cells of up to 38 atoms. The k-meshes have 24 to 27 points.", "They are fitted to E = −Σ J e·e over pairs of unit vectors, so a positive J favours parallel spins. There are 7 couplings, out to 8.8 Å, which take in those of longer bonds. They have as many terms as there are energies, so nothing tests the fit.", "The model leaves out anisotropy, which can hold a collinear order against a small gain.", "The Curie–Weiss temperature is much rougher than an ordering temperature, and can have the wrong sign where couplings compete.", "A coupling's neighbours are the number of such pairs that an atom of its first site has, on average.", "With the same couplings, quantum spins S would have mean-field and Curie–Weiss temperatures (S + 1)/S times as large as these classical ones.", "With a U the couplings and magnons may still be too strong. Classical spins order too low, which can hide that in the temperature.", "The remaining notes are on the crystal's structure and ground state.", "In our tests on oxides of divalent Mn or Ni, the gap in r²SCAN with a U was mostly too narrow, by up to 1.8 eV.", "r²SCAN+U can choose the wrong magnetic order, or give one to a crystal that really has none."], "caution": "Some of these results are doubtful; see the notes after them.", "values": {"neel_temperature_K": null, "mean_field_temperature_K": 16, "curie_weiss_temperature_K": -16, "model_keeps_the_order": false, "magnon_bandwidth_meV": null, "mean_spins_with_what_they_induce_μB": {"Mn": 5.0}, "chief_couplings": [{"pair": "Mn–Mn", "distance_Å": 5.67, "neighbours": 2, "spins": "opposed", "J_meV": -2.03}, {"pair": "Mn–Mn", "distance_Å": 6.52, "neighbours": 2, "spins": "parallel", "J_meV": 0.01}, {"pair": "Mn–Mn", "distance_Å": 7.43, "neighbours": 2, "spins": "opposed", "J_meV": -0.01}, {"pair": "Mn–Mn", "distance_Å": 7.49, "neighbours": 2, "spins": "opposed", "J_meV": -0.03}, {"pair": "Mn–Mn", "distance_Å": 8.09, "neighbours": 2, "spins": "opposed", "J_meV": -0.01}, {"pair": "Mn–Mn", "distance_Å": 8.22, "neighbours": 2, "spins": "parallel", "J_meV": -0.03}, {"pair": "Mn–Mn", "distance_Å": 8.81, "neighbours": 2, "spins": "parallel", "J_meV": -0.01}]}, "structure": {"cell": {"a": 5.669, "b": 6.516, "c": 7.494, "alpha": 109.82, "beta": 97.27, "gamma": 105.22}, "sites": [["K", "2i", 0.2762, 0.6802, 0.2688], ["Mn", "1a", 0, 0, 0], ["H", "2i", 0.1324, -0.0163, 0.6801], ["H", "2i", 0.1478, 0.1546, 0.3976], ["Se", "2i", 0.3653, 0.6915, 0.7723], ["O", "2i", 0.0331, 1.0085, 0.2988], ["O", "2i", 0.1577, 0.7186, 0.9094], ["O", "2i", 0.269, 0.4273, 0.6091], ["O", "2i", 0.3967, 0.881, 0.6697], ["O", "2i", 0.3627, 0.2635, 0.0847]], "relaxed_in": "r²SCAN+U (U = 1.7 eV on Mn)", "starting_structure": "a measured one from the Crystallography Open Database"}, "ground_state": {"method": "r²SCAN+U", "program": "dft", "energy_above_hull_meV_per_atom": 0, "magnetic_order": "antiferromagnetic"}, "notes_on_the_results": {"notes": ["All of one atom's couplings add up to: Mn +4.11 meV. In such a sum each counts as positive where it favours this order. In the model, parallel spins lie 4.2 meV per spin above this order, with the structure held.", "Cooled in UppASD, the model ends in a spiral or canted state, 0.01 meV per spin below this order. That gain is 0.4% of the cooled state's energy. In that state the Mn–Mn pairs at 7.49 Å that are opposed in this order have a mean cosine of −0.69, and the Mn–Mn pairs at 8.22 Å that are parallel in this order have a mean cosine of −0.50.", "In a classical Monte Carlo (UppASD) the cooled state orders at 2.3 K, against 16 K in mean field. Since that state isn't the collinear order that was calculated, only the mean-field figure, which is nearly the same for both, is given as a value. Its couplings of over a twentieth of the strongest join the spins only into chains. The Monte Carlo's figure then rests on what little holds the order together, and on the shape of the sample that was simulated, so it isn't given as a value. Whether and where the real crystal orders would also depend on quantum fluctuations and on the anisotropy, which is left out."]}, "run_times": {"this_property": ["r²SCAN+U single point, 14 runs (38 atoms, spin-polarised): from 11 s to 19 s (both of those: 24 k-points) on 16 vCPUs (AMD EPYC), summing to 3.5 min.", "UppASD, classical Heisenberg Monte Carlo temperature scan with the model's ground state (2 spins and 14 couplings per cell, supercells of some thousands of spins): 47 s on 16 vCPUs (Intel Xeon).", "Together these used 69 vCPU-minutes."]}}